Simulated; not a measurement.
{"formula": "ZrCr2", "space_group": "I4_122", "property": "relaxed structure and ground state", "method": {"name": "LAK", "program": "VASP 6.6.1", "in_general": "The crystal is relaxed with density functional theory in VASP, a plane-wave PAW code, using LAK, a meta-GGA functional, with spin. DFT starts from a learned potential's guess (PET-MAD or PET-OMat) where that lies near the starting structure, and from the starting structure too where the guess goes far. A few collinear magnetic orders are tried wherever a moment survives, and the relaxation keeps the starting symmetry unless such an order lowers it. All this is at 0 K, for perfectly ordered crystals, without zero-point energy, spin–orbit coupling, a Hubbard U or long-range dispersion forces. VASP gives the energies, forces and stresses, and our own optimiser moves the atoms and the cell, with the stress corrected for the finite cutoff."}, "structure": {"cell": {"a": 5.274, "c": 7.845}, "sites": [["Zr", "4a", 0, 0, 0], ["Cr", "8f", 0.4872, 0.25, 0.125]], "relaxed_in": "LAK", "starting_structure": "a measured one from the Crystallography Open Database", "before_relaxation": {"space_group": "Fd-3m", "origin_choice": 2, "cell": {"a": 7.215}, "sites": [["Zr", "8a", 0.125, 0.125, 0.125], ["Cr", "16d", 0.5, 0.5, 0.5]]}}, "values": {"volume_Å3_per_atom": 18.18, "density_g_per_cm3": 5.94, "formation_energy_eV_per_atom": 0.118, "band_gap_eV": 0.0, "magnetic_order": "antiferromagnetic", "net_spin_moment_μB_per_formula_unit": 0.0, "largest_atomic_spin_moment_μB": 3.09}, "measured": ["Measured at an unlisted temperature, in space group Fd-3m: a = 7.215 Å (Doklady Akademii Nauk SSSR 161, 1378, 1965; COD 1524738). The relaxed volume is 16.2% larger. The relaxed crystal is less symmetric than the measured one: its cell's shape differs by strains of up to 3.4%, and its atoms are displaced by up to 0.07 Å."], "notes_on_the_results": {"notes": ["Relaxed ZrCr₂: space group I4_122, 6 atoms in the primitive cell, 18.18 Å³ per atom, 5.94 g/cm³", "The crystal began in space group Fd-3m with 6 atoms in the primitive cell, and lost some of that symmetry.", "Neighbours: Zr has 12 Cr (4 at 3.05, 4 at 3.16 and 4 at 3.22 Å) and 4 Zr at 3.29 Å. Cr has 6 Cr (4 at 2.64 and 2 at 2.77 Å) and 6 Zr (2 at 3.05, 2 at 3.16 and 2 at 3.22 Å) [icosahedron].", "Formation energy: 0.118 eV per atom, from hcp Zr (space group P6_3/mmc) and antiferromagnetic bcc Cr (space group Im-3m).", "Magnetism: antiferromagnetic, with no net moment. Spins are opposed in all of the Cr–Cr pairs at 2.64 Å and in none at 2.77 Å. The moments within atomic spheres, whose radii are about 0.4 of each atom's shortest bond and so grow with it, are Cr ±3.09 μB.", "This is the lowest state found from 18 collinear starts. On one structure from earlier in the search, far from the final one, rougher runs with fewer k-points give the states these energies in meV per Cr, by the share of pairs that are opposed: this order (2/3 of Cr–Cr at 2.68 Å and 1/3 at 4.65 Å), −481; 2/3 of Cr–Cr at 2.68 Å and 2/3 at 4.65 Å, −460; 1/3 of Cr–Cr at 2.68 Å, 2/3 of Cr–Zr at 3.15 Å and 2/3 of Cr–Cr at 4.65 Å (0.4 μB on only half of the Zr), −161; Cr opposed to Zr (none of Cr–Cr at 2.68 Å, all of Cr–Zr at 3.15 Å and none of Cr–Cr at 4.65 Å) (0.9 μB on Zr and 2.4 μB on Cr), 0. With each relaxed and with the full k-points, this state lies 376 meV per Cr below the state without moments. The list leaves out further states, from −122 up.", "Band gap (LAK): none, so it is a metal. The density of states at the Fermi level, averaged over about 0.1 eV, is 0.68 per eV per atom."]}, "run_times": {"this_calculation": ["VASP, LAK single point, 21 runs: from 1.8 min (6 atoms, 6×6×6 k-mesh, light settings) to 40 min (12 atoms, 108 k-points, spin-polarised, light settings) on 4 vCPUs, summing to 3.5 h.", "VASP, LAK single point, 2 runs (spin-polarised): 5.9 min (6 atoms, 8×8×8 k-mesh) and 15 min (12 atoms, 256 k-points) on 16 vCPUs (AMD EPYC).", "The learned potential PET-OMat, finite-difference Hessian to precondition DFT's relaxation, 6 runs: from 7 s to 8 s (both of those: 6 atoms) on 4 vCPUs (Intel Xeon), summing to 46 s.", "VASP, LAK relaxation, 2 runs (6 atoms, 6×6×6 k-mesh): 5.8 min (4 steps) and 11 min (spin-polarised, 3 steps) on 4 vCPUs (AMD EPYC).", "VASP, LAK relaxation, 4 runs (spin-polarised): from 3.9 min (6 atoms, 192 k-points, 3 steps) to 56 min (12 atoms, 96 k-points, 8 steps) on 16 vCPUs, summing to 84 min.", "VASP, LAK single point with band energies (12 atoms, 256 k-points, bands at 78 k-points, spin-polarised): 22 min on 16 vCPUs (AMD EPYC).", "Together these used 49 vCPU-hours."]}}